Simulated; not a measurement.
{"formula": "Ba3Sc2O6", "space_group": "I4/mmm", "property": "Seebeck coefficient against doping and temperature", "of": {"carriers": "holes"}, "method": {"name": "Boltzmann equation at a constant relaxation time, on r²SCAN's bands with spin–orbit coupling", "program": "The DFT code and BoltzTraP2 26.3.1", "known_error": "In our only tests with gaps over 1 eV in r²SCAN, on three oxides and TiCoSb, whose gaps reach 2.2 eV, it fell short of all 14 measured coefficients, typically by a third. Our checks add no k-points between the lines that a note describes, so a value can occasionally be off by several times what they show, above all where many bands cross near an edge, as in a supercell."}, "notes": ["Each mass is that of one parabolic band with as many holes and the same conductivity or Seebeck coefficient.", "While one sign of carrier conducts, the coefficient depends on how the relaxation time changes with energy, and not on its length. The second set of values has scattering in proportion to the density of states, which in doped crystals missed measurements by more, nearly always falling short, and sometimes had the wrong sign.", "Doping only moves the Fermi level in the static crystal's bands, which is crude at 10²¹ per cm³. Phonon drag and polarons are left out, and whether the crystal can be so doped or so heated isn't calculated.", "The remaining notes are on the crystal's structure and ground state.", "The gap in r²SCAN is typically 20 to 30% too narrow, by our tests."], "caution": "Some of these results are doubtful; see the notes after them.", "structure": {"cell": {"a": 4.149, "c": 21.417}, "sites": [["Ba", "2a", 0, 0, 0], ["Ba", "4e", 0, 0, 0.1817], ["Sc", "4e", 0, 0, 0.3971], ["O", "4e", 0, 0, 0.3058], ["O", "8g", 0, 0.5, 0.0856]], "relaxed_in": "r²SCAN", "starting_structure": "a calculated one, made by putting other elements into a structure from the Materials Project or the Crystallography Open Database and relaxing it with the learned potential PET-OMat"}, "values": {"net_doping_per_cm3": [1e+18, 1e+19, 1e+20, 1e+21], "seebeck_coefficient_microvolt_per_K": {"300 K": [585, 388, 197, 78], "600 K": [692, 494, 300, 134], "900 K": [752, 554, 358, 176]}, "seebeck_coefficient_with_scattering_by_density_of_states_microvolt_per_K": {"300 K": [545, 346, 144, 43], "600 K": [624, 426, 231, 84], "900 K": [684, 486, 290, 120]}, "seebeck_coefficient_by_axis_microvolt_per_K": {"a": {"300 K": [585, 388, 197, 78], "600 K": [692, 494, 300, 134], "900 K": [752, 554, 358, 176]}, "c": {"300 K": [null, null, null, null], "600 K": [null, null, null, null], "900 K": [null, null, null, null]}}, "conductivity_over_relaxation_time_1e18_per_ohm_m_s": {"300 K": [0.018, 0.18, 1.7, 12], "600 K": [0.014, 0.14, 1.4, 12], "900 K": [0.012, 0.12, 1.2, 11]}, "conductivity_over_relaxation_time_by_axis_1e18_per_ohm_m_s": {"a": {"300 K": [0.027, 0.27, 2.5, 18], "600 K": [0.021, 0.21, 2.0, 17], "900 K": [0.018, 0.18, 1.8, 17]}, "c": {"300 K": [null, null, null, null], "600 K": [null, null, null, null], "900 K": [null, null, null, null]}}, "fermi_level_below_the_valence_band_top_eV": {"300 K": [-0.12, -0.06, 0.01, 0.12], "600 K": [-0.3, -0.18, -0.06, 0.11], "900 K": [-0.5, -0.32, -0.14, 0.08]}, "conductivity_mass_in_electron_masses": {"300 K": [1.6, 1.6, 1.7, 2.4], "600 K": [2.0, 2.0, 2.1, 2.4], "900 K": [2.3, 2.3, 2.3, 2.5]}, "seebeck_mass_in_electron_masses": {"300 K": [2.0, 2.0, 2.0, 2.7], "600 K": [2.3, 2.3, 2.4, 2.6], "900 K": [2.5, 2.5, 2.5, 2.6]}, "highest_power_factor_over_relaxation_time_1e10_W_per_m_K2_s": {"300 K": 7.4, "600 K": 21, "900 K": 34}, "doping_at_that_power_factor_per_cm3": {"300 K": 7e+20, "600 K": 1e+21, "900 K": 1e+21}, "seebeck_coefficient_at_that_power_factor_microvolt_per_K": {"300 K": 94, "600 K": 137, "900 K": 176}, "with_a_coefficient_of_at_least_100_microvolt_per_K": {"highest_power_factor_over_relaxation_time_1e10_W_per_m_K2_s": {"300 K": 7.4}, "doping_at_that_power_factor_per_cm3": {"300 K": 6e+20}, "seebeck_coefficient_at_that_power_factor_microvolt_per_K": {"300 K": 100}}, "gap_of_these_bands_eV": 2.41}, "ground_state": {"method": "r²SCAN", "program": "dft", "energy_above_hull_meV_per_atom": 0, "magnetic_order": "none"}, "notes_on_the_results": {"notes": ["The bands have a gap of 2.41 eV, against a gap of 2.41 eV without spin–orbit coupling.", "Within 0.3 eV of their top, the valence bands have maxima at the zone-boundary point k = (0.5, 0.5, 0) (one valley) and at the zone-boundary point k = (0.5, 0.5, 0.5) (one valley, 0.07 eV lower). Here k is in the reciprocal axes of the conventional cell. Valleys with a barrier of under 15 meV between them count as one. Where two bands cross, the interpolation can make the crossing look like a valley.", "The sums count the calculated bands' states within 1.2 eV of the band edges, with BoltzTraP2's limit on the Fermi function's argument (fd._FD_XMAX) set to 60. For the second set, our script finds the mean squared velocity at each energy in bins of 0.005 meV, on up to eight randomly shifted k-meshes.", "BoltzTraP2 interpolated the bands from 202 k-points that symmetry leaves distinct, and misses further points near the edges by about 1 meV. The crystal's lattice planes lie up to 10.7 Å apart, so each k-point near a band edge was put on a line of 12 across the zone, at right angles to those planes. As a check, the sums were repeated with lines of half as many, and with a Fourier series that is smoother from one line to the next, each time with other random shifts. That changes the given tables of Seebeck coefficients and conductivities by 1% or less, with a coefficient's size taken as at least 86 μV/K and at most 500. Any that it changes by over 5%, or doesn't give, is null, as is an axis's coefficient wherever its conductivity is. So is any mass or power factor that rests on one, or itself changes by over 10%, or whose best doping isn't settled.", "The values without an axis are for grains of all orientations side by side. It can conduct under 5% as well along c as it does at best, so the coefficient there is of little use.", "The highest power factor is sought among the dopings of 10¹⁷ to 10²¹ per cm³ that give the coefficient the carriers' own sign, and leave the Fermi level within 0.5 eV of the gap. At 900 K it is still rising at one of those limits. At 300 K its coefficient is under 100 μV/K in size, so the carriers' own conduction of heat would leave a poor thermoelectric."]}, "run_times": {"this_property": ["r²SCAN+SOC single point with band energies, 2 runs (11 atoms, 64 k-points): 11 s (bands at 30 k-points) and 20 s (bands at 74 k-points) on 16 vCPUs (AMD EPYC).", "r²SCAN+SOC single point with band energies (11 atoms, 64 k-points, bands at 128 k-points): 2.8 min on 4 vCPUs (Intel Xeon).", "BoltzTraP2, band interpolation and Boltzmann transport, 3 runs (11 atoms, 7 bands): from 10 s (202 irreducible k-points) to 14 s (108 irreducible k-points) on 4 vCPUs (AMD EPYC), summing to 36 s.", "BoltzTraP2, band interpolation and search for valleys (11 atoms, 7 bands, 80 irreducible k-points): 3 s on 4 vCPUs (AMD EPYC).", "Together these used 22 vCPU-minutes."]}}